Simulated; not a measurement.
{"formula": "ZnGa5Al4", "space_group": "C2/m", "property": "electric field gradients and quadrupole couplings", "method": {"name": "r²SCAN", "program": "dft", "known_error": "In our tests on 74 crystals, 83 quadrupole couplings of various elements lay typically 10% from the measured ones, and within 25% four times in five, though small ones can be far off."}, "notes": ["The gradients are for atoms at rest. Vzz is the tensor's principal value of largest size. A coupling is the size of eQVzz/h, for the isotope's tabulated quadrupole moment Q (Stone, IAEA, INDC(NDS)-0833, 2021). A site's number counts its element's sites in the structure's order."], "caution": "Some of these results are doubtful; see the notes after them.", "structure": {"cell": {"a": 13.961, "b": 3.899, "c": 7.718, "beta": 122.05}, "sites": [["Zn", "2a", 0, 0, 0], ["Ga", "2c", 0, 0, 0.5], ["Ga", "4i", 0.3264, 0, 0.3586], ["Ga", "4i", 0.3292, 0, 0.8092], ["Al", "4i", 0.1643, 0, 0.915], ["Al", "4i", 0.4975, 0, 0.7491]], "relaxed_in": "r²SCAN", "starting_structure": "a calculated one from the Alexandria database"}, "values": {"sites": {"Zn": {"Vzz_1e21_V_per_m2": 3.02, "asymmetry": 0.45, "isotope": "67Zn", "quadrupole_coupling_size_MHz": 8.9, "highest_NQR_line_MHz": 2.57}, "Ga1": {"Vzz_1e21_V_per_m2": 3.24, "asymmetry": 0.43, "isotope": "69Ga", "quadrupole_coupling_size_MHz": 13.4, "highest_NQR_line_MHz": 6.91}, "Ga2": {"Vzz_1e21_V_per_m2": -3.5, "asymmetry": 0.89, "isotope": "69Ga", "quadrupole_coupling_size_MHz": 14.5, "highest_NQR_line_MHz": 8.13}, "Ga3": {"Vzz_1e21_V_per_m2": -3.62, "asymmetry": 0.75, "isotope": "69Ga", "quadrupole_coupling_size_MHz": 15.0, "highest_NQR_line_MHz": 8.15}, "Al1": {"Vzz_1e21_V_per_m2": 0.96, "asymmetry": 0.01, "Vzz_axis": "at 63° to its shortest bond (to Zn)", "isotope": "27Al", "quadrupole_coupling_size_MHz": 3.39, "highest_NQR_line_MHz": 1.02}, "Al2": {"Vzz_1e21_V_per_m2": -0.29, "asymmetry": 0.44, "Vzz_axis": "at 15° to its shortest bond (to Ga)", "isotope": "27Al", "quadrupole_coupling_size_MHz": 1.01, "highest_NQR_line_MHz": 0.293}}}, "ground_state": {"method": "r²SCAN", "program": "dft", "energy_above_hull_meV_per_atom": 111, "magnetic_order": "none"}, "notes_on_the_results": {"notes": ["By Löwdin's projections, Al1's p orbital along the axis of Vzz holds 0.61 electrons, and the two across it 0.69 each on average; Al2's p orbital along the axis of Vzz holds 0.71 electrons, and the two across it 0.70 each on average. These counts move charge from anions to cations, so they compare only between sites with like neighbours, and to about 0.03 electron. In our tests an imbalance of under 0.2 electron followed the gradient poorly.", "At Zn, Ga1, Ga2 and Ga3, a coarser mesh of k-points may change the gradient by up to a quarter, or by 0.04 × 10²¹ V/m² where it is small.", "Where the asymmetry is near 1, Vzz's sign and axis say little.", "The remaining notes are on the crystal's structure and ground state.", "The crystal's relaxation began in space group P-1 with 10 atoms in the primitive cell, and ended within 0.03 Å of the higher symmetry of space group C2/m."]}, "run_times": {"this_property": ["r²SCAN single point with electric field gradients, 2 runs (10 atoms): 19 s (1,120 k-points) and 59 s (2,448 k-points) on 16 vCPUs (AMD EPYC).", "r²SCAN single point (10 atoms, 560 k-points): 21 s on 16 vCPUs (AMD EPYC).", "Together these used 26 vCPU-minutes."]}}